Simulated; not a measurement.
{"formula": "KNiF3", "space_group": "Pm-3m", "property": "the elastic constants, and the bulk, shear and Young's moduli", "method": {"name": "small strains, starting from the crystal as relaxed in BLYP", "program": "our DFT code", "run_in": "BLYP", "as_run": ["Our DFT code strained the relaxed crystal, in BLYP."], "in_general": "The cell is strained slightly along each independent direction, its atoms are relaxed, and the elastic constants are read from the stresses, in the ground state's own method and magnetic order. The moduli are Hill's means for a dense polycrystal at 0 K. They say how a perfect crystal gives at first, and nothing of when it yields or breaks. Our DFT code, VASP or ABINIT gives the forces and stresses, and our own scripts fit the constants to them. Outside our DFT code they also relax the atoms, and they correct VASP's stress for its cutoff."}, "notes": ["Our DFT code strained the relaxed crystal, in BLYP."], "structure": {"cell": {"a": 4.098}, "sites": [["K", "1a", 0, 0, 0], ["Ni", "1b", 0.5, 0.5, 0.5], ["F", "3c", 0, 0.5, 0.5]], "relaxed_in": "BLYP", "starting_structure": "a measured one from the Crystallography Open Database"}, "values": {"bulk_modulus_in_GPa": 71, "shear_modulus_in_GPa": 36, "Young's_modulus_in_GPa": 93}, "notes_on_the_results": {"notes": ["Elastic constants in GPa (atoms relaxed under strains of about 1%): C₁₁ = 128, C₁₂ = 42.6, C₄₄ = 32.6.", "A polycrystal, by Hill's mean: bulk modulus 71.1 GPa, shear modulus 36.4 GPa, Young's modulus 93.2 GPa, Poisson's ratio 0.28."]}, "run_times": {"this_calculation": ["Our DFT code, BLYP relaxation in a fixed cell for the elastic constants, 3 runs (10 atoms, 5×5×5 k-mesh, spin-polarised, 1 step): 4 to 9 s each on 4 vCPUs, summing to 19 s."]}}